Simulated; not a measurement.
{"formula": "TlBiSnBr6", "space_group": "P4_2nm", "property": "Bader charges", "method": {"name": "r²SCAN+rVV10, with Bader's analysis of the density", "program": "our DFT code", "known_error": "In our tests on over 100 crystals, our DFT code's and VASP's mean charges of an element differed by 0.01 e in the median, and by about 0.3 e at most, in perchlorates, where our DFT code's match a calculation with all the electrons."}, "notes": ["A Bader charge is not an oxidation state: in a salt it's usually smaller, and in an alloy it also counts how the atoms share the space.", "Our own script averages the atoms' charges, and gives any maximum of the density on a bond between two like atoms of a non-metal or metalloid to those atoms.", "The values leave out spin–orbit coupling.", "The remaining notes are on the crystal's structure and ground state.", "Without spin–orbit coupling, the gap in r²SCAN+rVV10 of a compound of Pb, Bi or Po can be far wider than the real one, as it is in PbTe and Bi₂Te₃.", "With spin–orbit coupling a gap in r²SCAN+rVV10 is usually too narrow, so it needn't be nearer the real one than the gap without."], "structure": {"cell": {"a": 7.208, "c": 13.065}, "sites": [["Tl", "2a", 0, 0, 0], ["Bi", "2a", 0, 0, 0.3335], ["Sn", "2a", 0, 0, 0.6715], ["Br", "4c", 0.184, 0.184, 0.5017], ["Br", "4c", 0.21, 0.21, 0.1861], ["Br", "4c", 0.2214, 0.2214, 0.8236]], "relaxed_in": "r²SCAN+rVV10", "starting_structure": "a calculated one from the Alexandria database"}, "values": {"mean_charges_e": {"Tl": 0.7, "Bi": 1.53, "Sn": 1.23, "Br": -0.58}, "mean_basin_volumes_Å3": {"Tl": 31.9, "Bi": 22.3, "Sn": 23.5, "Br": 41.0}}, "ground_state": {"method": "r²SCAN+rVV10", "program": "our DFT code", "energy_above_hull_meV_per_atom": 73, "magnetic_order": "none"}, "notes_on_the_results": {"notes": ["The basins leave out 5% of the cell, where the density is under 0.001 electrons per bohr³."]}, "run_times": {"this_property": ["Our DFT code, r²SCAN+rVV10 single point with Bader charges (18 atoms, 75 k-points): 11 s on 16 vCPUs (Intel Xeon)."]}}